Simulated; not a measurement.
{"film": "amorphous In–Ga–Zn oxide (In:Ga:Zn = 2:1:2)", "defect": "one added H", "method": "Plane-wave PAW DFT in VASP 6.6.1, with the potentials In_d, Ga_d_GW, Zn, O and H, at 450 eV, in a periodic amorphous cell of about 72 metal atoms, made self-consistent at the one k-point (¼, ¼, ¼). Each run begins with a rough one in PBEsol, which in a charged cell gives a BRMIX warning, as it starts from neutral atoms. Every run is a single point at a structure that r²SCAN relaxed in our DFT code, in a cell that a learned potential had quenched. A defect's structure is a minimum from a search about one site. It needn't be the lowest there, nor its charge the stable one. The cell has one defect for about 100 O, and a uniform background cancels any charge. Its O are matched to the perfect film's by the least movement, which also names any vacant site, and a distance from the defect is from the nearest of that site and its H. r²SCAN and LAK are meta-GGAs, and HSE06 is a screened hybrid. A quadrupole coupling, as NMR sees it, is C_Q = eQV_zz/h, where V_zz is the largest principal value in size of the electric field gradient at the nucleus, with the atoms at rest and no spin. η is that tensor's asymmetry, from 0 to 1, and near 1 the sign of C_Q means little. Q is 2.85783 for ²H, −25.58 for ¹⁷O, 772 for ¹¹⁵In, 107 for ⁷¹Ga and 122 for ⁶⁷Zn, in mb (Pyykkö, Mol. Phys. 116, 1328, 2018), the last good to 8%. The cores are frozen, so their polarisation is left out. The atoms described are any H, any hydroxyl's O, the nearest metal to any H on metal and, where electrons are trapped, the nearby metal or pair of metals whose spheres gain most s electrons in r²SCAN. Beside an H, those must also match the metals that hold the electrons in our DFT code. If that leaves no O or no metal, the most changed one is added, which is that within 4 Å whose 1s level the defect moves most, up or down. In, Ga and Zn count as bonded to O within 2.65, 2.35 and 2.5 Å, and to H within 2.45, 2.2 and 2.25, and H to O within 1.3.", "film's_making": "The film is modelled by 7 cubic, periodic and stoichiometric cells of 161 atoms, with no surface and no hydrogen of their own. A learned potential cooled each from a melt, at 10 K/ps from 1,900 to 700 K, at no pressure. 1 more of this film's cells was dropped for beginning to crystallise. r²SCAN relaxed the cells to zero pressure, though a cube keeps a shear stress of about 1 GPa, and aged them: it put a vacancy (neutral, and +2) or a proton at each O, or a hydride beside each metal atom, relaxed, undid that and relaxed again, and kept any form that was over 0.04 eV lower with no O–O or metal–metal bond. A wider search can still find lower ones. A sputtered or ALD film isn't made so, and its structure may differ.", "known_errors": "Against PySCF's r²SCAN with all electrons in 11 small molecules, the gradients at In, Ga and Zn were on average 10 to 12% too small with the usual potentials, and 2 to 4% with semicore ones, which free the next s and p shells. With either they were about 4% too small at O, and 3% too large at H. In four cells of amorphous InGaZnO₄, semicore potentials raised In's by 10%, Ga's by 9% and Zn's by 4%. No value here is corrected for that. In five defects' cells with the usual potentials, a cutoff of 600 eV or four k-points moved an element's in r²SCAN by under 1% on average. No larger cell was tried, and no second code has repeated a film.", "lab_check": "Against seven measured couplings of Zn, Ga and O in crystalline oxides and hydroxides, r²SCAN's median miss was 20%, which misses our bar of 15%, LAK's 20% and HSE06's 18%. r²SCAN's were 20 to 26% too small at three Ga, 43% at the one Zn, and up to 17% too large at three O. With semicore potentials, which we tried afterwards, its median miss was 18%. We found none at In or H, or in a film.", "series": "Quadrupole couplings: added H atoms in amorphous In–Ga–Zn oxide (In:Ga:Zn = 2:1:2)", "cell": {"name": "cell 4, site 93", "atoms_with_no_defect": "In28 Ga14 Zn28 O91", "side_Å": 12.72, "film's_density_g/cm³": 6.03}, "charge": "+1", "hydrogen_is": "a hydroxyl", "atoms_within_4_Å_of_the_defect_or_described_below,_by_their_numbers_in_this_cell,_xyz_in_Å": "H 161: 0.00 0.00 0.00; O 93: -0.42 -0.14 0.87; O 141: -0.38 0.23 -1.92; Zn 68: -1.09 1.80 1.12; Zn 43: 0.87 -0.72 2.18; O 70: 1.34 2.14 -0.40; In 19: -1.23 -2.41 0.54; O 108: -2.53 -1.27 -0.55; Ga 31: -2.13 -0.35 -2.04; O 77: 2.63 -0.67 1.21; In 16: -0.06 2.37 -2.01; O 119: -1.51 3.03 -0.56; In 13: 3.30 -0.66 -0.78; In 22: 0.55 -1.05 -3.30; O 75: 0.44 -3.53 0.26; O 147: -0.02 2.83 2.33; Zn 63: 1.59 3.17 1.14; O 85: -2.98 1.76 1.49; O 81: -1.69 -2.45 2.61; O 100: 1.45 0.38 3.67; Zn 46: 1.46 -3.38 -1.47", "about_this_form": ["A wider search in r²SCAN has since found a lower form at this site and charge."], "nuclei": [{"nucleus": "²H of atom 161", "is": "a hydroxyl's H", "neighbours_(and_how_many_O_each_metal_has)": "nearest O at 0.979 and 1.97 Å; its O has Zn at 1.93 Å (4 O), Zn at 2.07 Å (4 O), In at 2.43 Å (5 O)", "C_Q_MHz": {"r²SCAN": 0.256, "LAK": 0.255, "HSE06": 0.257}, "η": {"r²SCAN": 0.07, "LAK": 0.08, "HSE06": 0.07}}, {"nucleus": "¹⁷O of atom 93", "is": "a hydroxyl's O", "neighbours_(and_how_many_O_each_metal_has)": "Zn at 1.93 Å (4 O), Zn at 2.07 Å (4 O), In at 2.43 Å (5 O); H at 0.979 Å", "from_the_defect_Å": 0.98, "in_the_perfect_film": "Zn at 1.85 Å (4 O), Zn at 1.90 Å (4 O), In at 2.11 Å (5 O)", "moved_from_there_Å": 0.26, "in_the_perfect_film_in_r²SCAN": {"C_Q_MHz": 5.26, "η": 0.77}, "C_Q_MHz": {"r²SCAN": -5.18, "LAK": -5.45, "HSE06": -5.25}, "η": {"r²SCAN": 0.91, "LAK": 0.83, "HSE06": 0.91}}, {"nucleus": "¹¹⁵In of atom 19", "is": "the most changed metal within 4 Å", "neighbours": "O at 2.03, 2.05, 2.12, 2.23 and 2.43 Å; nearest metal Zn at 3.15 Å", "from_the_defect_Å": 2.76, "in_the_perfect_film": "O at 2.06, 2.07, 2.11, 2.14 and 2.34 Å; nearest metal Zn at 3.00 Å", "moved_from_there_Å": 0.2, "in_the_perfect_film_in_r²SCAN": {"C_Q_MHz": -190, "η": 0.44}, "C_Q_MHz": {"r²SCAN": -295, "LAK": -293, "HSE06": -317}, "η": {"r²SCAN": 0.79, "LAK": 0.8, "HSE06": 0.78}}], "other_atoms_within_4_Å": {"columns": "the atom (and its neighbours), its distance from the defect in Å, C_Q in MHz in the perfect film in r²SCAN, the same here in r²SCAN, LAK and HSE06, and η here in r²SCAN", "rows": ["O 141 (In2Ga) 1.97 4.81 3.35 3.13 3.53 0.25", "Zn 68 (4 O) 2.38 30.3 -19.7 -20.1 -20.1 0.63", "Zn 43 (4 O) 2.45 -24.6 16.1 16.3 16.4 0.82", "O 70 (InZn2) 2.55 -3.37 3.26 -3.07 3.41 0.98", "O 108 (In2Ga) 2.89 5.19 5.28 4.90 5.52 0.48", "Ga 31 (4 O) 2.97 -13.3 -10.4 -10.5 -10.9 0.30", "O 77 (In3Zn) 2.98 -3.32 -3.31 -3.04 -3.55 0.78", "In 16 (6 O) 3.11 75 96 95 103 0.58", "O 119 (In2Zn2) 3.43 3.33 2.81 2.69 2.92 0.39", "In 13 (5 O) 3.46 168 155 154 168 0.58", "In 22 (4 O) 3.50 -170 -179 -178 -192 0.47", "O 75 (In2Zn) 3.57 -5.37 -5.85 -5.53 -6.20 0.81", "O 147 (InGaZn2) 3.67 2.19 2.30 2.20 2.39 0.67", "Zn 63 (4 O) 3.73 -24.4 -22.2 -22.5 -23.2 0.77", "O 85 (InZn3) 3.77 -2.04 2.10 1.94 2.22 0.79", "O 81 (In2GaZn) 3.96 1.30 1.33 1.20 1.42 0.51", "O 100 (In3Zn) 3.97 -1.74 -1.49 -1.40 -1.60 0.55", "Zn 46 (4 O) 3.97 29.1 -27.7 -27.9 -29.3 0.91"]}, "run_times": ["r²SCAN ground state, with core levels and field gradients, in VASP, 2 runs (161 to 162 atoms): 651 to 863 s each on 16 vCPUs (Intel Xeon).", "LAK ground state, with core levels and field gradients, in VASP (162 atoms): 744 s on 16 vCPUs (Intel Xeon).", "HSE06 ground state, with core levels and field gradients, in VASP (162 atoms): 2,359 s on 16 vCPUs (Intel Xeon)."]}